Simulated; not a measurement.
{"formula": "La2Mg6Ga3", "space_group": "P-62m", "property": "plasma frequency and Fermi velocity", "method": {"name": "r²SCAN", "program": "The DFT code and BoltzTraP2 26.3.1", "known_error": "In our tests on 28 metals, its plasma frequencies missed the measured ones by 13% in the median and were mostly too high, most of all in the magnets Fe and FeSn, at 1.7 and 2.6 times the measured."}, "notes": ["BoltzTraP2 interpolated the bands from 450 irreducible k-points. The sums over the Fermi surface are at 300 K, without spin–orbit coupling. The plasma frequency is Drude's, unscreened. All electrons are taken to have one mean free path λ, which isn't calculated. Correlations that make electrons heavier are left out."], "values": {"plasma_frequency_eV": 2.95, "rms_fermi_velocity_1e5_m_per_s": 3.95, "resistivity_times_mean_free_path_1e-16_ohm_m2": 23.7, "lowest_plasma_frequency_eV": 2.64, "highest_plasma_frequency_eV": 3.48, "resistivity_times_mean_free_path_along_best_axis_1e-16_ohm_m2": 16.3, "resistivity_times_mean_free_path_along_worst_axis_1e-16_ohm_m2": 30.8}, "structure": {"cell": {"a": 8.278, "c": 4.511}, "sites": [["La", "2c", "1/3", "2/3", 0], ["Mg", "3f", 0.209, 0, 0], ["Mg", "3g", 0.7118, 0, 0.5], ["Ga", "3g", 0.385, 0, 0.5]], "relaxed_in": "r²SCAN", "starting_structure": "a calculated one from the Alexandria database"}, "ground_state": {"method": "r²SCAN", "program": "dft", "energy_above_hull_meV_per_atom": 76, "magnetic_order": "none"}, "notes_on_the_results": {"notes": ["The plasma frequency is 2.64 eV in the ab plane and 3.48 along c, with a root mean square of 2.95. On their own k-mesh, these sums have 0.52 states per eV and atom at the Fermi level.", "The resistivity times λ is 30.8 × 10⁻¹⁶ Ω m² in the ab plane and 16.3 along c, with a harmonic mean of 23.7."]}, "run_times": {"this_property": ["r²SCAN single point with band energies (11 atoms, 225 k-points, bands at 42 k-points): 53 s on 4 vCPUs (Intel Xeon).", "r²SCAN single point with band energies, 6 runs (11 atoms, 225 k-points): from 10 s (bands at 80 k-points) to 32 s (bands at 450 k-points) on 16 vCPUs (AMD EPYC), summing to 2.4 min.", "BoltzTraP2, band interpolation and Boltzmann transport, 4 runs (11 atoms, 8 bands): from 5 s (42 irreducible k-points) to 7 s (450 irreducible k-points) on 4 vCPUs (AMD EPYC), summing to 22 s.", "Together these used 44 vCPU-minutes."]}}